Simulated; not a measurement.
{"material": "amorphous Ge₃₃S₃₁Te₂₉Se₇", "family": "infrared chalcogenide glasses", "design": {"base": "Ge", "second": "S", "second_percent": 31, "third": "Se", "third_percent": 7, "fourth": "Te", "fourth_percent": 29}, "nominal_atomic_percent": {"Ge": 33.0, "S": 31.0, "Se": 7.0, "Te": 29.0}, "method": "One cell of this glass, which learned potentials quenched from the melt and DFT then relaxed. One cell's values scatter about the glass's. The melts were cooled under a load, which was chosen to bring six trial glasses near their measured densities. So fast a quench leaves more disorder than a real glass has, and the composition may really crystallise or unmix. VASP then calculated the cells in r²SCAN+rVV10 at one k-point, without spin. A cell counts as relaxed if no force is over 0.15 eV/Å. A learned potential proposes how the ions follow a strain or a field, and directions in which it slides are pinned. That can leave one cell's modulus a fifth too high. The moduli are Voigt's averages, an upper bound. Neighbours are counted within 0.4 Å of the sum of their covalent radii but not across four-membered rings, and their means are over the atoms. The mean bond length averages each kind of bond's median. The formation energy is from the elements' crystals and molecules, whose runs had their own cutoff and k-meshes, with no correction. The electrons' responses are plain r²SCAN's. The spectrum is of independent electrons on a finer mesh, with the empty bands raised by HSE06's shift. Tauc's line is fitted where α is 100,000 to 400,000 per cm. The index is at 1550 nm, from that spectrum alone. The index leaves out the defects' absorption, below the Tauc gap or under 0.25 eV in r²SCAN. A nearly gapless cell's index can be a fifth from the others'.", "check_against_measurements": {"summary": "Against measurements on chalcogenide films and glasses, this method's mean error, and its root-mean-square error in a change, were: density 3% low and 4% (32 cases, and 1 with no value); Young's modulus 14% low and 20% (32 cases); index 7% high and 11% (18 cases); dielectric constant κ 4% high and 24% (8 cases, and 2 with no value); Tauc gap 22% low and 29% (27 cases). Over amorphous materials of all sorts, they were 1% high and 2% for 50 bond lengths, and 1% high and 13% for 53 coordination numbers. Between like materials the Tauc gap did no better than predicting no change. There were too few cases to judge dielectric constant κ. No formation energy or thermal conductivity was compared.", "properties": {"density": {"bar": "met", "least_change_taken_as_resolved": "10%"}, "Young's modulus": {"bar": "missed, with an error in a change of 20%, against a bar of 13% and 44% for predicting no change", "least_change_taken_as_resolved": "22%"}, "refractive index": {"bar": "missed, with an error in a change of 11%, against a bar of 3.5% and 22% for predicting no change", "least_change_taken_as_resolved": "13%"}, "mean bond length": {"bar": "missed, with an error in a change of 2.7% among films, against a bar of 2% and 22% for predicting no change", "least_change_taken_as_resolved": "4%"}, "mean coordination number": {"bar": "missed, with an error in a change of 13% (15% among films), against a bar of 10% and 69% for predicting no change", "least_change_taken_as_resolved": "17%"}}, "failed": {"Tauc gap, between like materials": "an error in a change of 29%, against a bar of 9% and 24% for predicting no change"}}, "atoms_in_the_cell": {"Ge": 33, "S": 31, "Se": 7, "Te": 29}, "density_g_per_cm3": 4.16, "youngs_modulus_gpa": 20.939, "mean_coordination": 2.66, "mean_bond_length_angstrom": 2.427, "formation_energy_ev_per_atom": -0.123, "bulk_modulus_gpa": 15.701, "shear_modulus_gpa": 8.194, "failures": [], "structure_from_the_learned_potential": {"cubic_cell_side_angstrom": 14.376, "positions_angstrom": {"Ge": [[11.406, 2.997, 1.706], [8.538, 4.643, 12.399], [7.242, 4.878, 7.81], [9.929, 1.237, 4.437], [1.87, 5.684, 6.025], [5.348, 4.092, 11.639], [9.546, 6.674, 0.706], [1.639, 0.507, 11.07], [6.808, 11.561, 8.669], [0.955, 11.127, 4.791], [10.62, 12.366, 9.564], [7.633, 3.746, 1.361], [10.245, 10.04, 1.296], [1.034, 5.186, 3.049], [10.336, 14.012, 12.846], [4.958, 10.845, 2.169], [4.439, 2.452, 2.503], [3.667, 12.28, 10.138], [7.516, 8.537, 2.739], [12.364, 10.612, 6.914], [3.248, 12.925, 5.163], [5.28, 9.363, 10.846], [12.966, 8.532, 9.63], [3.827, 2.642, 13.21], [0.001, 2.746, 8.213], [13.692, 5.183, 13.897], [1.878, 1.749, 5.672], [4.321, 6.514, 8.36], [11.27, 10.404, 12.449], [6.074, 8.11, 8.899], [11.255, 13.374, 1.895], [13.923, 1.101, 13.769], [4.406, 10.865, 13.607]], "S": [[11.967, 12.545, 12.284], [9.395, 4.934, 2.139], [3.142, 5.719, 4.257], [1.557, 13.01, 3.705], [14.349, 9.645, 11.001], [12.051, 11.296, 1.602], [2.368, 11.384, 6.536], [4.494, 8.759, 12.837], [1.78, 13.303, 9.508], [0.79, 13.859, 12.882], [3.04, 10.847, 1.003], [8.695, 10.464, 2.825], [12.932, 4.738, 1.693], [5.284, 5.225, 6.774], [6.235, 9.771, 7.416], [9.522, 13.738, 0.565], [10.49, 13.469, 4.023], [5.226, 13.145, 8.753], [6.701, 5.844, 12.186], [3.561, 0.431, 6.336], [11.147, 7.99, 1.525], [8.117, 2.894, 13.733], [3.678, 1.366, 11.285], [5.314, 8.767, 2.946], [3.411, 10.116, 9.805], [13.603, 8.823, 7.521], [4.026, 12.665, 12.328], [12.589, 12.339, 8.24], [7.55, 7.614, 0.683], [9.396, 10.218, 13.63], [13.117, 11.092, 4.86]], "Se": [[0.036, 2.168, 10.501], [2.335, 7.479, 7.519], [11.535, 2.909, 4.232], [6.402, 11.417, 0.378], [14.113, 5.3, 5.22], [10.33, 6.071, 12.952], [8.07, 6.835, 8.889]], "Te": [[2.035, 8.903, 4.064], [5.515, 12.602, 3.978], [0.134, 7.998, 2.336], [3.359, 5.43, 10.525], [5.923, 1.862, 4.601], [13.353, 8.961, 13.103], [9.394, 3.403, 10.273], [11.681, 1.878, 12.684], [5.316, 4.83, 1.748], [10.506, 9.501, 10.077], [8.301, 14.099, 11.378], [8.949, 1.405, 6.835], [13.364, 0.517, 1.884], [8.824, 12.53, 7.384], [1.183, 3.114, 14.084], [1.87, 2.299, 3.127], [9.942, 9.777, 6.435], [6.789, 2.878, 9.514], [2.476, 3.514, 7.571], [7.844, 1.413, 2.672], [7.936, 7.166, 4.87], [9.183, 4.156, 6.222], [12.435, 4.51, 8.274], [4.737, 0.788, 0.537], [7.285, 11.02, 11.169], [13.995, 0.82, 6.515], [10.64, 7.264, 5.264], [1.452, 6.901, 0.144], [13.302, 6.027, 10.4]]}}, "structure_relaxed_by_dft": {"cubic_cell_side_angstrom": 14.504, "positions_angstrom": {"Ge": [[11.402, 3.283, 1.626], [8.701, 4.822, 12.495], [7.405, 4.935, 7.911], [10.056, 1.344, 4.34], [1.966, 5.574, 6.121], [5.562, 4.01, 11.724], [9.583, 6.836, 0.756], [1.637, 0.508, 11.178], [6.816, 11.636, 8.84], [0.897, 11.133, 4.914], [10.721, 12.453, 9.754], [7.711, 3.831, 1.264], [10.227, 10.21, 1.347], [1.251, 5.183, 3.068], [10.51, 14.238, 12.911], [4.905, 10.852, 2.151], [4.518, 2.407, 2.414], [3.663, 12.36, 10.241], [7.513, 8.671, 2.74], [12.394, 10.643, 7.079], [3.213, 12.935, 5.209], [5.274, 9.397, 10.933], [12.97, 8.516, 9.864], [3.827, 2.739, 13.285], [0.151, 2.746, 8.29], [13.762, 5.257, 14.093], [2.004, 1.718, 5.68], [4.407, 6.487, 8.418], [11.4, 10.57, 12.658], [6.084, 8.148, 8.985], [11.355, 13.541, 1.862], [14.07, 1.13, 13.965], [4.358, 10.927, 13.7]], "S": [[12.139, 12.713, 12.511], [9.422, 5.042, 2.159], [3.266, 5.642, 4.369], [1.479, 13.018, 3.803], [14.43, 9.571, 11.221], [12.064, 11.414, 1.701], [2.345, 11.412, 6.627], [4.44, 8.816, 12.92], [1.796, 13.416, 9.615], [0.846, 14.047, 13.054], [2.987, 10.851, 0.981], [8.601, 10.659, 2.804], [12.944, 5.016, 1.75], [5.447, 5.224, 6.846], [6.232, 9.871, 7.55], [9.65, 13.963, 0.501], [10.576, 13.689, 3.982], [5.235, 13.235, 8.871], [6.786, 5.892, 12.28], [3.635, 0.32, 6.333], [11.122, 8.161, 1.67], [8.328, 3.004, 13.777], [3.644, 1.431, 11.33], [5.292, 8.799, 2.984], [3.413, 10.199, 9.877], [13.596, 8.823, 7.739], [3.958, 12.746, 12.444], [12.651, 12.402, 8.364], [7.577, 7.749, 0.669], [9.466, 10.385, 13.768], [13.187, 11.04, 4.996]], "Se": [[14.355, 1.947, 10.485], [2.38, 7.399, 7.583], [11.672, 3.005, 4.103], [6.361, 11.435, 0.357], [14.379, 5.217, 5.19], [10.468, 6.254, 13.171], [8.134, 6.955, 8.968]], "Te": [[2.019, 8.961, 4.122], [5.44, 12.63, 3.951], [0.095, 7.981, 2.425], [3.512, 5.341, 10.562], [6.037, 1.863, 4.501], [13.444, 9.068, 13.359], [9.729, 3.799, 10.346], [11.889, 1.958, 12.827], [5.362, 4.828, 1.646], [10.569, 9.599, 10.324], [8.596, 14.355, 11.307], [9.058, 1.503, 6.717], [13.557, 0.374, 1.895], [8.891, 12.602, 7.655], [1.136, 3.176, 14.266], [1.968, 2.253, 3.123], [9.956, 9.915, 6.502], [7.248, 2.88, 9.596], [2.664, 3.39, 7.644], [7.935, 1.487, 2.554], [8.063, 7.244, 4.822], [9.364, 4.291, 6.304], [12.802, 4.599, 8.19], [4.744, 0.791, 0.422], [7.221, 11.084, 11.326], [14.167, 0.944, 6.473], [10.752, 7.438, 5.244], [1.334, 7.117, 0.104], [13.058, 5.928, 10.593]]}}, "run_times": ["melt and quench on a learned NEP in LAMMPS, and an anneal on PET-MAD-S 1.6, 6 runs (100 atoms): 1,180 to 1,646 s each on 4 vCPUs (AMD EPYC, Intel Xeon).", "r²SCAN+rVV10 relaxation in VASP, 6 runs (100 atoms): 766 to 3,924 s each on 16 vCPUs (AMD EPYC, Intel Xeon).", "r²SCAN response to a field in VASP, 4 runs (100 atoms): 1,751 to 3,353 s each on 16 vCPUs (AMD EPYC, Intel Xeon).", "r²SCAN+rVV10 force constants in VASP, 3 runs (100 atoms): 588 to 945 s each on 16 vCPUs (AMD EPYC, Intel Xeon).", "r²SCAN+rVV10 elastic constants in VASP, 6 runs (100 atoms): 1,063 to 2,094 s each on 16 vCPUs (AMD EPYC, Intel Xeon).", "HSE06 levels in VASP, 4 runs (100 atoms): 194 to 252 s each on 16 vCPUs (AMD EPYC).", "r²SCAN optical spectrum in VASP, 4 runs (100 atoms): 437 to 1,415 s each on 16 vCPUs (AMD EPYC, Intel Xeon)."]}